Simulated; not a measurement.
{"formula": "HfSn(PO4)2", "space_group": "C2/m", "property": "electronic permittivity and Born charges", "method": {"name": "HSE06 perturbation theory, with the ions held, on the structure from r²SCAN", "program": "dft", "known_error": "In our tests of HSE06 on 19 crystals without moments, the electronic permittivity was typically 2% from the measured one, and at worst 35% too low."}, "notes": ["The indices and the reflectance, at normal incidence, hold well below the gap and above the vibrations, and the polarisability is by Clausius and Mossotti's relation. A single permittivity is a mean over directions, and the single index and the reflectance follow from the mean electronic permittivity. The principal indices are listed lowest first, and the birefringence is their spread.", "Tensors have x along a and y in the plane of a and b, and a Born tensor is that of the atom at its site's listed position, with a row for each direction of the field. An element's sites are numbered in the structure's order.", "The values leave out spin–orbit coupling.", "The remaining notes are on the crystal's structure and ground state.", "The gap in r²SCAN is typically 20 to 30% too narrow, by our tests."], "caution": "Some of these results are doubtful; see the notes after them.", "values": {"electronic_permittivity": 3.25, "refractive_index": 1.8, "principal_refractive_indices": [1.762, 1.805, 1.837], "birefringence": 0.075, "reflectance_below_the_gap": 0.082, "electronic_polarisability_Å3_per_formula_unit": 17.1, "electronic_permittivity_tensor": [[3.26, 0, 0], [0, 3.11, 0], [0, 0, 3.38]], "born_charges_e": [{"site": "Hf", "mean": 5.36, "tensor": [[5.47, 0, 0.64], [0, 4.77, 0], [-0.79, 0, 5.82]]}, {"site": "Sn", "mean": 3.48, "tensor": [[3.83, 0, 0.01], [0, 2.57, 0], [0.64, 0, 4.03]]}, {"site": "P", "mean": 4.07, "tensor": [[4.01, 0, 0.01], [0, 4.57, 0], [-0.04, 0, 3.62]]}, {"site": "O1", "mean": -2.07, "tensor": [[-3.16, 0, 1.06], [0, -1.18, 0], [1.25, 0, -1.86]]}, {"site": "O2", "mean": -1.88, "tensor": [[-2.38, 0, -0.7], [0, -1.3, 0], [-0.83, 0, -1.97]]}, {"site": "O3", "mean": -2.27, "tensor": [[-1.56, -1.06, -0.35], [-0.93, -2.89, -0.43], [-0.15, -0.36, -2.36]]}]}, "structure": {"cell": {"a": 8.341, "b": 5.349, "c": 7.483, "beta": 89.74}, "sites": [["Hf", "2a", 0, 0, 0], ["Sn", "2c", 0, 0, 0.5], ["P", "4i", 0.3559, 0, 0.7721], ["O", "4i", 0.2329, 0, 0.9249], ["O", "4i", 0.2845, 0, 0.5877], ["O", "8j", 0.0371, 0.2639, 0.2017]], "relaxed_in": "r²SCAN", "starting_structure": "a calculated one from the Alexandria database"}, "ground_state": {"method": "r²SCAN", "program": "dft", "energy_above_hull_meV_per_atom": 55, "magnetic_order": "none"}, "notes_on_the_results": {"notes": ["The structure's stability wasn't tested in HSE06. In r²SCAN a vibration at Γ is imaginary, at 82i cm⁻¹."]}, "run_times": {"this_property": ["HSE06 single point (12 atoms, 18 k-points): 9 s on 16 vCPUs (Intel Xeon).", "HSE06 DFPT permittivity and Born charges with their ground state (12 atoms, 18 k-points, further k-points of its own for the field's response): 76 s on 16 vCPUs (Intel Xeon).", "Together these used 23 vCPU-minutes."]}}